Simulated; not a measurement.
{"material": "amorphous Ge₀.₆Ba₀.₄O₁.₆ on 4H-SiC", "family": "amorphous insulators on GaN and silicon carbide", "design": {"channel": "4H-SiC", "host": "Ge", "guest": "Ba", "share": 0.4, "nitrogen": 0}, "what": "one cell of amorphous Ge₀.₆Ba₀.₄O₁.₆", "formula": "Ba16Ge24O64", "method": "Quenched from the melt with the learned potential PET-MAD, which also gave the vibrations, and relaxed with its cell in r²SCAN (our DFT code). The gap with vibrations is from one snapshot, so its difference from the gap at rest is noisy. A gap is at Γ. It passes over one filled level for every 20 anions, and up to as many empty ones that are spread over fewer than ten atoms. The optical permittivity is from r²SCAN in VASP.", "check_against_measurements": {"summary": "Barriers for holes were compared with 18 photoemission values from three groups, mostly of simple oxides on GaN. A change of insulator within one group's values was 0.63 eV off, against 1.03 eV for predicting no change, but among the metal oxides alone it was hardly better than predicting no change. Barriers for electrons failed the same check (1.6 eV off, no better than no change), and oxynitrides, the interface's own dipole and the other properties are unchecked.", "properties": {"barrier for holes": {"bar": "missed, with an error in a change of 0.63 eV, where 0.5 was allowed and predicting no change gives 1.03", "least_change_taken_as_resolved": "0.65 eV"}}, "failed": {"barrier for electrons": "an error in a change of 1.63 eV, against a bar of 0.50 and 1.60 for predicting no change"}}, "known_limit": "Against 12 measured cases on GaN and SiC, ten of this method's conduction edges were within about 0.8 eV, as often high as low. MgO's was about 3 eV too low, and that of an oxide of Al and Ti 1.5 eV too high. So a change in the barrier for electrons between insulators was no better than predicting none.", "caveats": ["By our own rule, a cell is partly crystallised if its cations' strongest Bragg peak is over half a perfect crystal's. Glassy ones have 0.15 to 0.4 of it, and some lie between.", "The hybrid's gaps of these glasses can miss those of real films by about 2 eV either way. Silica's is 9.9 eV against a measured 8.9 (Afanas'ev and Stesmans, 2000), and MgO's barriers on GaN are 2.3 eV for holes and 0.1 for electrons, against a measured 1.2 and 2.8 (Supardan and colleagues, 2019)."], "quench_ps": 13.8, "partly_crystallised": false, "density_g_cm3": 4.597, "optical_permittivity_zz": 2.939, "gap_ev": {"r2scan": 3.278, "hse06": 4.37, "dielectric_dependent_pbe0": 5.995, "dielectric_dependent_pbe0_with_vibrations": 5.652}, "cations": {"Ba": {"anions_around": 6.562, "median_bond_angstrom": 2.771}, "Ge": {"anions_around": 4.125, "median_bond_angstrom": 1.765}}, "largest_force_left_ev_angstrom": 0.035, "structure_from_learned_potential": {"lattice_angstrom": [[12.149, 0.0, 0.0], [0.0, 12.149, 0.0], [0.0, 0.0, 12.149]], "sites_fractional": [["Ba", 0.6403, 0.644, 0.0689], ["O", 0.596, 0.9709, 0.7684], ["O", 0.7337, 0.6342, 0.2808], ["Ba", 0.3784, 0.4258, 0.6202], ["Ge", 0.4249, 0.4729, 0.1524], ["O", 0.6767, 0.6858, 0.7146], ["O", 0.9618, 0.6126, 0.0752], ["Ge", 0.8012, 0.2613, 0.1436], ["O", 0.9898, 0.3502, 0.4597], ["O", 0.8096, 0.8826, 0.7679], ["O", 0.2645, 0.8323, 0.5499], ["Ge", 0.3775, 0.2072, 0.7925], ["O", 0.4929, 0.5542, 0.2533], ["O", 0.9016, 0.6734, 0.7644], ["Ge", 0.2286, 0.019, 0.171], ["Ba", 0.4604, 0.7735, 0.6607], ["Ge", 0.6068, 0.5637, 0.7807], ["O", 0.1596, 0.3206, 0.7145], ["Ba", 0.8183, 0.9422, 0.0032], ["Ge", 0.1942, 0.4208, 0.385], ["O", 0.4145, 0.336, 0.1938], ["Ba", 0.3046, 0.5264, 0.8893], ["Ge", 0.7519, 0.7736, 0.3114], ["O", 0.2555, 0.9655, 0.0359], ["O", 0.4031, 0.3433, 0.8293], ["O", 0.5832, 0.4782, 0.6684], ["O", 0.8935, 0.5908, 0.4709], ["Ge", 0.923, 0.1568, 0.7427], ["O", 0.7315, 0.9773, 0.576], ["O", 0.1552, 0.7367, 0.1415], ["O", 0.6587, 0.8079, 0.4269], ["O", 0.0922, 0.0392, 0.2003], ["Ge", 0.5261, 0.0031, 0.8928], ["Ba", 0.5198, 0.9463, 0.2075], ["O", 0.1999, 0.3602, 0.5119], ["Ge", 0.2878, 0.6873, 0.1567], ["O", 0.9519, 0.8438, 0.1511], ["O", 0.3024, 0.9482, 0.2691], ["Ge", 0.8684, 0.2854, 0.4214], ["Ba", 0.6883, 0.559, 0.5018], ["O", 0.2475, 0.7615, 0.8964], ["Ba", 0.3086, 0.0517, 0.5186], ["Ge", 0.1405, 0.2514, 0.8383], ["Ge", 0.4063, 0.5987, 0.3644], ["Ge", 0.628, 0.946, 0.4719], ["O", 0.0955, 0.5251, 0.3748], ["Ba", 0.1296, 0.8242, 0.3486], ["O", 0.2846, 0.6268, 0.6703], ["O", 0.2502, 0.1566, 0.8462], ["Ge", 0.1065, 0.7336, 0.8491], ["Ge", 0.7295, 0.9923, 0.719], ["Ba", 0.9159, 0.8109, 0.5801], ["Ge", 0.9992, 0.0872, 0.5282], ["O", 0.4796, 0.1387, 0.8766], ["O", 0.1087, 0.7922, 0.7175], ["O", 0.7447, 0.7543, 0.9387], ["O", 0.329, 0.4757, 0.3805], ["O", 0.8823, 0.1448, 0.4602], ["O", 0.8627, 0.3687, 0.0707], ["O", 0.3917, 0.1898, 0.6533], ["O", 0.1051, 0.1783, 0.553], ["O", 0.0466, 0.4735, 0.6226], ["O", 0.3753, 0.1922, 0.3651], ["O", 0.9361, 0.2793, 0.6697], ["O", 0.0365, 0.9712, 0.4591], ["O", 0.2795, 0.1576, 0.1466], ["O", 0.4982, 0.481, 0.0344], ["Ge", 0.3202, 0.8557, 0.9731], ["O", 0.3217, 0.6996, 0.2981], ["O", 0.6466, 0.0374, 0.3623], ["Ge", 0.7828, 0.7368, 0.8045], ["Ge", 0.3137, 0.2486, 0.2529], ["O", 0.0931, 0.6831, 0.5245], ["O", 0.2978, 0.5458, 0.1247], ["O", 0.881, 0.2767, 0.2736], ["O", 0.473, 0.6238, 0.4829], ["O", 0.8514, 0.1336, 0.1013], ["O", 0.6603, 0.2708, 0.1584], ["O", 0.1905, 0.3288, 0.2717], ["O", 0.0266, 0.8075, 0.9443], ["O", 0.108, 0.5956, 0.8678], ["O", 0.8762, 0.8146, 0.3689], ["Ba", 0.9046, 0.5167, 0.2487], ["Ge", 0.0708, 0.3251, 0.593], ["O", 0.4979, 0.9452, 0.5251], ["O", 0.3822, 0.7698, 0.0801], ["O", 0.5978, 0.9919, 0.0127], ["O", 0.4883, 0.626, 0.8292], ["Ba", 0.5993, 0.321, 0.9444], ["O", 0.7447, 0.3488, 0.4449], ["Ba", 0.0556, 0.2323, 0.103], ["Ba", 0.934, 0.4875, 0.882], ["Ge", 0.0231, 0.553, 0.5071], ["Ba", 0.8892, 0.007, 0.2809], ["O", 0.1305, 0.3453, 0.9432], ["O", 0.6952, 0.5094, 0.881], ["O", 0.4201, 0.9029, 0.8804], ["O", 0.952, 0.0414, 0.6589], ["Ba", 0.5862, 0.2422, 0.3519], ["O", 0.7041, 0.8474, 0.196], ["O", 0.0147, 0.1685, 0.8547], ["Ge", 0.0147, 0.7433, 0.0768], ["Ge", 0.1987, 0.7268, 0.6189], ["O", 0.7863, 0.1139, 0.7827]]}, "structure_after_r2scan": {"lattice_angstrom": [[12.063, -0.058, -0.227], [-0.058, 12.043, 0.05], [-0.227, 0.05, 12.348]], "sites_fractional": [["Ba", 0.6919, 0.612, 0.0688], ["O", 0.5901, 0.9631, 0.7663], ["O", 0.7465, 0.6367, 0.2806], ["Ba", 0.3934, 0.4354, 0.6292], ["Ge", 0.4351, 0.4778, 0.1561], ["O", 0.6964, 0.6758, 0.7104], ["O", 0.9436, 0.6082, 0.0741], ["Ge", 0.7958, 0.2634, 0.1448], ["O", 0.9966, 0.3539, 0.4542], ["O", 0.8102, 0.8847, 0.768], ["O", 0.266, 0.844, 0.5725], ["Ge", 0.3715, 0.208, 0.7924], ["O", 0.5009, 0.5526, 0.2648], ["O", 0.9185, 0.6854, 0.7892], ["Ge", 0.2281, 0.021, 0.1679], ["Ba", 0.4636, 0.7729, 0.6584], ["Ge", 0.6239, 0.5468, 0.7636], ["O", 0.1531, 0.3271, 0.7218], ["Ba", 0.8151, 0.9393, 0.0107], ["Ge", 0.1965, 0.424, 0.3941], ["O", 0.4132, 0.3395, 0.1937], ["Ba", 0.302, 0.5343, 0.8864], ["Ge", 0.7514, 0.7787, 0.3079], ["O", 0.2743, 0.9771, 0.0383], ["O", 0.401, 0.3432, 0.8351], ["O", 0.6132, 0.4597, 0.6524], ["O", 0.8991, 0.6011, 0.4665], ["Ge", 0.9179, 0.1562, 0.7294], ["O", 0.7234, 0.9621, 0.5744], ["O", 0.1492, 0.7222, 0.1497], ["O", 0.6446, 0.804, 0.4088], ["O", 0.0877, 0.034, 0.1808], ["Ge", 0.5211, 0.9967, 0.8885], ["Ba", 0.5174, 0.9371, 0.196], ["O", 0.2036, 0.3717, 0.5235], ["Ge", 0.2877, 0.686, 0.1567], ["O", 0.9512, 0.8277, 0.1692], ["O", 0.2985, 0.9501, 0.2699], ["Ge", 0.8742, 0.2863, 0.414], ["Ba", 0.6934, 0.5591, 0.4879], ["O", 0.2253, 0.7625, 0.9075], ["Ba", 0.3084, 0.056, 0.5194], ["Ge", 0.135, 0.2492, 0.8388], ["Ge", 0.4104, 0.5978, 0.3673], ["Ge", 0.6209, 0.9401, 0.4626], ["O", 0.1049, 0.537, 0.3839], ["Ba", 0.1342, 0.8218, 0.3505], ["O", 0.2817, 0.6344, 0.6843], ["O", 0.2451, 0.1545, 0.8443], ["Ge", 0.0712, 0.7274, 0.8506], ["Ge", 0.721, 0.9877, 0.7135], ["Ba", 0.9156, 0.8191, 0.5797], ["Ge", 0.0046, 0.09, 0.5252], ["O", 0.4766, 0.1337, 0.8716], ["O", 0.0985, 0.7958, 0.7266], ["O", 0.7359, 0.7544, 0.9336], ["O", 0.334, 0.4732, 0.3837], ["O", 0.8844, 0.1451, 0.455], ["O", 0.843, 0.381, 0.0761], ["O", 0.3872, 0.1963, 0.656], ["O", 0.1089, 0.1846, 0.5555], ["O", 0.0417, 0.4785, 0.6222], ["O", 0.3732, 0.202, 0.3713], ["O", 0.933, 0.2794, 0.6563], ["O", 0.0471, 0.9777, 0.4552], ["O", 0.2718, 0.1654, 0.1543], ["O", 0.5112, 0.4869, 0.0437], ["Ge", 0.3101, 0.8569, 0.9711], ["O", 0.3269, 0.6991, 0.2968], ["O", 0.6421, 0.035, 0.358], ["Ge", 0.788, 0.7402, 0.8085], ["Ge", 0.3115, 0.2573, 0.2579], ["O", 0.0961, 0.6947, 0.5329], ["O", 0.3052, 0.5452, 0.1239], ["O", 0.8875, 0.2735, 0.2694], ["O", 0.4739, 0.6245, 0.4885], ["O", 0.8481, 0.1401, 0.0949], ["O", 0.6551, 0.2634, 0.1636], ["O", 0.1862, 0.3338, 0.2804], ["O", 0.0139, 0.8071, 0.9564], ["O", 0.0998, 0.591, 0.8769], ["O", 0.8661, 0.8319, 0.3792], ["Ba", 0.915, 0.5142, 0.2577], ["Ge", 0.0723, 0.3307, 0.5944], ["O", 0.4935, 0.9422, 0.5178], ["O", 0.3757, 0.7727, 0.081], ["O", 0.5985, 0.9888, 0.0062], ["O", 0.4919, 0.5928, 0.7893], ["Ba", 0.5912, 0.3172, 0.9501], ["O", 0.7523, 0.3555, 0.4274], ["Ba", 0.0538, 0.2355, 0.1061], ["Ba", 0.9345, 0.4695, 0.8837], ["Ge", 0.029, 0.5635, 0.5097], ["Ba", 0.8938, 0.0116, 0.2768], ["O", 0.1235, 0.3392, 0.9449], ["O", 0.7057, 0.4973, 0.8732], ["O", 0.4131, 0.8951, 0.8783], ["O", 0.9536, 0.0405, 0.6504], ["Ba", 0.5852, 0.2392, 0.3539], ["O", 0.7097, 0.8512, 0.1897], ["O", 0.0057, 0.1686, 0.8458], ["Ge", 0.0088, 0.7363, 0.0837], ["Ge", 0.1962, 0.7383, 0.637], ["O", 0.7796, 0.1153, 0.7627]]}, "run_times": ["r²SCAN and HSE06 on the channel's crystal in our DFT code (8 atoms): 8 s on 16 vCPUs (Intel Xeon).", "melt, quench and vibrations of the glass with PET-MAD, 6 runs (104 atoms): 1,744 to 1,913 s each on 4 vCPUs (AMD EPYC).", "r²SCAN relaxation of the glass in our DFT code, 6 runs (104 atoms): 133 to 1,072 s each on 16 vCPUs (AMD EPYC, Intel Xeon).", "levels of the glass in our DFT code, once with HSE06 and twice with dielectric-dependent PBE0, 6 runs (104 atoms): 379 to 655 s each on 16 vCPUs (AMD EPYC, Intel Xeon).", "melt and quench of the insulator on the channel with PET-MAD, 10 runs (279 atoms): 696 to 2,069 s each on 16 vCPUs (AMD EPYC, Intel Xeon).", "r²SCAN relaxation of the stack in our DFT code, 10 runs (375 atoms): 301 to 569 s each on 16 vCPUs (AMD EPYC, Intel Xeon)."]}